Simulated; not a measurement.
{"formula": "Cd(C4H12N2)(SO4)Cl2·H2O", "space_group": "P2_1", "property": "a calculation that gave no result", "of": {"calculation": "a switching path"}, "method": {"name": "a switching path, for the crystal as relaxed in r²SCAN+rVV10", "program": "The DFT code for the ground state"}, "notes": ["The remaining notes are on the crystal's structure and ground state.", "The gap in r²SCAN+rVV10 is typically 20 to 30% too narrow, by our tests."], "structure": {"cell": {"a": 9.156, "b": 7.364, "c": 9.291, "beta": 115.18}, "sites": [["N", "2a", 0.0345, 0, 0.1652], ["N", "2a", 0.2645, 0.1473, 0.461], ["H", "2a", 0.0776, 0.5065, 0.931], ["H", "2a", 0.062, 0.6108, 0.6862], ["H", "2a", 0.0636, 0.371, 0.6947], ["H", "2a", 0.0865, 0.8771, 0.1562], ["H", "2a", 0.0669, 0.2808, 0.1597], ["H", "2a", 0.1475, 0.9821, 0.5645], ["H", "2a", 0.1362, 0.5478, 0.3531], ["H", "2a", 0.219, 0.551, 0.5381], ["H", "2a", 0.1616, 0.1502, 0.0622], ["H", "2a", 0.2076, 0.2676, 0.4688], ["H", "2a", 0.2385, 0.8658, 0.4561], ["H", "2a", 0.3764, 0.1402, 0.5589], ["H", "2a", 0.3678, 0.0401, 0.3168], ["H", "2a", 0.3621, 0.2801, 0.3214], ["Cd", "2a", 0.5014, 0.905, 0.0077], ["C", "2a", 0.0082, 0.9915, 0.3128], ["C", "2a", 0.137, 0.1582, 0.1668], ["C", "2a", 0.1673, 0.9844, 0.4573], ["C", "2a", 0.2942, 0.1568, 0.3156], ["O", "2a", 0.1348, 0.4903, 0.4479], ["O", "2a", 0.1387, 0.6482, 0.1802], ["O", "2a", 0.2952, 0.4915, 0.0678], ["O", "2a", 0.3294, 0.8173, 0.1191], ["O", "2a", 0.4237, 0.6024, 0.3408], ["S", "2a", 0.3015, 0.6405, 0.1795], ["Cl", "2a", 0.2974, 0.1499, 0.8364], ["Cl", "2a", 0.3822, 0.6636, 0.7777]], "relaxed_in": "r²SCAN+rVV10", "starting_structure": "a measured one from the Crystallography Open Database"}, "ground_state": {"method": "r²SCAN+rVV10", "program": "dft", "energy_above_hull_meV_per_atom": 116, "magnetic_order": "none"}, "notes_on_the_results": {"notes": ["The polarisation would be the change from a reference, a non-polar structure halfway to the reversed crystal, and each one that DFT was given couldn't be relaxed, or changed too far as it relaxed."]}, "run_times": {"this_calculation": ["r²SCAN+rVV10 relaxation, 2 runs (58 atoms): 28 s (72 k-points, 2 steps) and 73 s (3×3×3 k-mesh, 19 steps) on 16 vCPUs (AMD EPYC)."]}}